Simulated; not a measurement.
{"formula": "PbAl2O4", "space_group": "Ama2", "property": "refractive index and optical absorption", "method": {"name": "r²SCAN by independent particles, moved to HSE06's gap, without excitons, local fields, phonons or spin–orbit coupling", "program": "dft", "known_error": "In our tests on 54 crystals with direct gaps over 1.2 eV, it missed the refractive index measured below the gap by 3% on average, while Abbe numbers were about a quarter too high, and absorption near the edge was often only half the measured."}, "notes": ["If p, d or f levels of Pb form a band edge, spin–orbit coupling mixes them, which can shrink the spread between polarisations.", "The onsets share the error of HSE06's gap. In our tests on 56 compounds of Tl, Pb or Bi, HSE06 without spin–orbit coupling missed the measured gap by 0.5 eV on average, and was usually too wide.", "Coordinates of k are in the reciprocal axes of the conventional cell.", "The remaining notes are on the crystal's structure and ground state.", "The gap in r²SCAN is typically 20 to 30% too narrow, by our tests.", "With spin–orbit coupling a gap in r²SCAN is usually too narrow, so it needn't be nearer the real one than the gap without."], "caution": "Some of these results are doubtful; see the notes after them.", "values": {"refractive_index_at_long_wavelengths": 1.84, "electronic_permittivity": 3.4, "refractive_index_at_589_nm": 1.88, "refractive_index_at_589_nm_by_polarisation": {"along a": 1.88, "along b": 1.87, "along c": 1.9}, "birefringence_at_long_wavelengths": 0.028, "birefringence_at_589_nm": 0.031, "abbe_number": 33, "onset_of_direct_absorption_at_1_per_μm_eV": 5.27, "onset_above_band_gap_eV": 0.01, "onset_of_direct_absorption_at_10_per_μm_eV": 5.59, "direct_absorption_at_589_nm_per_μm": 0, "efficiency_of_an_ideal_solar_cell_0.5_μm_thick_by_direct_absorption_percent": 0.0}, "measured": ["Measured on PbAl2O4 (phase not stated): refractive index 1.91 (at 589 nm, in the basal plane).", "Measured on PbAl2O4 (phase not stated): refractive index 1.85 (at 589 nm, along c)."], "structure": {"cell": {"a": 8.467, "b": 9.252, "c": 5.084}, "sites": [["Pb", "4b", 0.25, 0.0299, 0], ["Al", "8c", 0.0542, 0.1718, 0.4687], ["O", "4a", 0, 0, 0.3588], ["O", "4b", 0.25, 0.1856, 0.3501], ["O", "8c", 0.0555, 0.1911, 0.8126]], "relaxed_in": "r²SCAN", "starting_structure": "a measured one from the Crystallography Open Database"}, "ground_state": {"method": "r²SCAN", "program": "dft", "energy_above_hull_meV_per_atom": 6, "magnetic_order": "none"}, "notes_on_the_results": {"notes": ["Every transition is moved up by 0.79 eV, which makes the least direct gap 5.27 eV, as in HSE06. That is also its band gap.", "The transition across r²SCAN's least direct gap, at the zone-boundary point k = (0, 0.5, 0.5), is allowed: its Kane energy 2|p|²/m is 1.55 eV, as a mean over polarisations (0.00 along a, 1.8 along b and 2.9 along c).", "Some polarisation reaches 1 per μm at 5.27 eV, and at 5.59 eV all of them do, a spread of 0.32 eV. By axis, it is first reached at 5.59 eV along a, 5.27 eV along b and 5.27 eV along c.", "Up to 12 eV, the mean ε₂, smoothed, has peaks of 5.6 at 7.6 eV and 1.8 at 10.8 eV.", "Spin–orbit coupling, which is left out, narrows the least direct gap by 0.25 eV, and may move the onsets by as much."]}, "run_times": {"this_property": ["HSE06 single point with band energies (14 atoms, 32 k-points, bands at 2 k-points): 18 s on 16 vCPUs (AMD EPYC).", "r²SCAN single point with independent-particle optics, 2 runs (14 atoms, 108 k-points): 16 s (1 k-point for the optics, 25 empty bands) and 2.1 min (43 empty bands) on 4 vCPUs (AMD EPYC).", "Together these used 14 vCPU-minutes."]}}